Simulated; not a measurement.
{"material": "amorphous Sb₅₈Te₄₂", "family": "infrared chalcogenide glasses", "design": {"base": "Sb", "second": "Te", "second_percent": 42, "third": null, "third_percent": 0, "fourth": null, "fourth_percent": 0}, "nominal_atomic_percent": {"Sb": 58.0, "Te": 42.0}, "method": "One cell of this glass, which learned potentials quenched from the melt and DFT then relaxed. One cell's values scatter about the glass's. The melts were cooled under a load, which was chosen to bring six trial glasses near their measured densities. So fast a quench leaves more disorder than a real glass has, and the composition may really crystallise or unmix. VASP then calculated the cells in r²SCAN+rVV10 at one k-point, without spin. A cell counts as relaxed if no force is over 0.15 eV/Å. A learned potential proposes how the ions follow a strain or a field, and directions in which it slides are pinned. That can leave one cell's modulus a fifth too high. The moduli are Voigt's averages, an upper bound. Neighbours are counted within 0.4 Å of the sum of their covalent radii but not across four-membered rings, and their means are over the atoms. The mean bond length averages each kind of bond's median. The formation energy is from the elements' crystals and molecules, whose runs had their own cutoff and k-meshes, with no correction. The electrons' responses are plain r²SCAN's. The spectrum is of independent electrons on a finer mesh, with the empty bands raised by HSE06's shift. Tauc's line is fitted where α is 100,000 to 400,000 per cm. The index is at 1550 nm, from that spectrum alone. The index leaves out the defects' absorption, below the Tauc gap or under 0.25 eV in r²SCAN. A nearly gapless cell's index can be a fifth from the others'.", "check_against_measurements": {"summary": "Against measurements on chalcogenide films and glasses, this method's mean error, and its root-mean-square error in a change, were: density 3% low and 4% (32 cases, and 1 with no value); Young's modulus 14% low and 20% (32 cases); index 7% high and 11% (18 cases); dielectric constant κ 4% high and 24% (8 cases, and 2 with no value); Tauc gap 22% low and 29% (27 cases). Over amorphous materials of all sorts, they were 1% high and 2% for 50 bond lengths, and 1% high and 13% for 53 coordination numbers. Between like materials the Tauc gap did no better than predicting no change. There were too few cases to judge dielectric constant κ. No formation energy or thermal conductivity was compared.", "properties": {"density": {"bar": "met", "least_change_taken_as_resolved": "10%"}, "Young's modulus": {"bar": "missed, with an error in a change of 20%, against a bar of 13% and 44% for predicting no change", "least_change_taken_as_resolved": "22%"}, "refractive index": {"bar": "missed, with an error in a change of 11%, against a bar of 3.5% and 22% for predicting no change", "least_change_taken_as_resolved": "13%"}, "mean bond length": {"bar": "missed, with an error in a change of 2.7% among films, against a bar of 2% and 22% for predicting no change", "least_change_taken_as_resolved": "4%"}, "mean coordination number": {"bar": "missed, with an error in a change of 13% (15% among films), against a bar of 10% and 69% for predicting no change", "least_change_taken_as_resolved": "17%"}}, "failed": {"Tauc gap, between like materials": "an error in a change of 29%, against a bar of 9% and 24% for predicting no change"}}, "atoms_in_the_cell": {"Sb": 58, "Te": 42}, "density_g_per_cm3": 6.003, "youngs_modulus_gpa": 26.405, "mean_coordination": 2.76, "mean_bond_length_angstrom": 2.907, "formation_energy_ev_per_atom": 0.052, "refractive_index": 5.775, "tauc_gap_ev": 0.391, "bulk_modulus_gpa": 19.404, "shear_modulus_gpa": 10.37, "hse06_gap_between_levels_at_gamma_ev": 0.298, "failures": ["It gave no response to a field. Its gap in r²SCAN is under 0.25 eV, which is too narrow for a finite field."], "structure_from_the_learned_potential": {"cubic_cell_side_angstrom": 14.869, "positions_angstrom": {"Sb": [[1.411, 7.1, 0.281], [3.626, 7.328, 6.625], [1.88, 0.853, 3.453], [3.481, 3.294, 3.713], [2.518, 14.503, 10.917], [4.077, 11.901, 13.95], [0.497, 9.521, 9.589], [10.443, 3.661, 13.489], [12.783, 14.31, 12.983], [13.773, 3.678, 13.285], [4.916, 0.413, 1.661], [11.94, 3.211, 6.942], [8.858, 8.859, 10.068], [6.719, 10.424, 1.169], [5.774, 14.331, 13.921], [10.064, 10.959, 13.579], [2.101, 7.175, 9.266], [6.317, 13.159, 6.829], [10.435, 5.896, 1.068], [1.85, 13.024, 0.559], [11.241, 12.436, 9.657], [0.12, 10.795, 14.52], [0.768, 14.79, 13.431], [8.097, 12.854, 4.432], [3.704, 8.014, 11.536], [7.225, 3.932, 1.868], [4.503, 3.266, 1.02], [13.134, 11.562, 3.515], [2.886, 0.9, 7.5], [0.628, 5.385, 11.525], [13.493, 3.598, 3.229], [6.531, 5.024, 12.431], [14.373, 1.236, 1.795], [6.707, 2.747, 6.235], [2.978, 9.859, 2.941], [9.969, 7.228, 7.564], [0.649, 10.651, 6.899], [10.585, 4.732, 9.121], [6.754, 12.275, 11.223], [10.156, 14.252, 5.955], [13.083, 1.575, 10.959], [7.063, 6.823, 7.133], [12.014, 7.079, 3.37], [2.589, 11.572, 11.469], [12.286, 7.308, 12.523], [1.144, 2.488, 14.678], [8.582, 11.561, 8.878], [7.267, 8.269, 3.143], [12.851, 8.492, 8.482], [1.088, 5.946, 6.141], [14.064, 14.079, 6.251], [11.489, 9.648, 10.874], [3.812, 4.259, 9.866], [9.673, 2.172, 5.509], [9.241, 11.863, 1.437], [0.191, 8.076, 12.678], [6.055, 2.587, 10.743], [8.819, 14.526, 0.183]], "Te": [[7.628, 4.049, 8.543], [3.186, 5.412, 12.971], [4.435, 14.688, 5.294], [4.454, 7.426, 3.419], [10.612, 2.875, 2.883], [8.013, 0.244, 7.992], [9.212, 5.896, 11.919], [6.723, 9.53, 5.933], [7.595, 9.818, 12.573], [10.3, 2.037, 11.101], [7.488, 6.554, 0.726], [11.448, 1.09, 0.276], [14.288, 8.168, 5.598], [1.252, 13.333, 8.28], [13.351, 5.71, 9.309], [6.892, 5.269, 4.714], [0.853, 12.634, 4.124], [12.782, 12.204, 0.709], [1.473, 5.249, 3.363], [3.919, 3.812, 7.033], [10.395, 9.394, 3.26], [14.189, 11.997, 11.783], [4.126, 1.469, 12.791], [9.38, 10.454, 6.152], [12.094, 14.243, 3.77], [4.986, 14.634, 9.387], [5.18, 11.921, 2.948], [12.166, 0.551, 8.334], [3.305, 10.118, 6.147], [12.343, 11.368, 7.095], [9.701, 13.523, 12.215], [5.901, 6.867, 10.245], [10.645, 5.572, 5.329], [4.761, 10.674, 9.851], [0.482, 1.794, 5.761], [0.046, 8.943, 2.109], [1.52, 2.528, 10.104], [7.785, 2.74, 14.13], [7.538, 0.555, 2.83], [13.425, 5.233, 0.831], [11.318, 8.421, 0.063], [3.567, 8.992, 0.121]]}}, "structure_relaxed_by_dft": {"cubic_cell_side_angstrom": 15.09, "positions_angstrom": {"Sb": [[1.409, 7.28, 0.179], [3.495, 7.394, 6.935], [1.955, 0.982, 3.481], [3.538, 3.426, 3.808], [2.605, 14.879, 11.091], [4.262, 12.314, 14.228], [0.449, 9.818, 9.648], [10.437, 3.545, 13.762], [13.044, 14.585, 13.242], [14.017, 3.721, 13.56], [5.061, 0.432, 1.635], [11.983, 2.887, 7.252], [9.022, 8.667, 10.078], [6.842, 10.584, 1.182], [5.835, 14.757, 14.004], [10.097, 11.188, 13.754], [1.955, 7.4, 9.476], [6.662, 13.432, 6.845], [10.611, 5.957, 1.031], [1.941, 13.343, 0.539], [11.306, 12.455, 9.94], [0.241, 11.007, 14.723], [0.807, 15.071, 13.591], [8.297, 13.089, 4.444], [3.773, 8.234, 11.63], [7.409, 3.958, 1.927], [4.679, 3.327, 1.151], [13.48, 11.722, 3.416], [3.063, 0.677, 7.566], [0.52, 5.481, 11.763], [13.852, 3.767, 3.187], [6.61, 5.203, 12.583], [14.705, 1.37, 1.801], [6.504, 3.022, 6.37], [3.12, 9.974, 2.834], [10.143, 7.253, 7.662], [0.636, 10.725, 6.879], [10.729, 4.767, 9.296], [7.058, 12.276, 11.107], [10.539, 14.124, 5.935], [13.139, 1.634, 11.129], [7.258, 7.013, 7.21], [12.093, 7.024, 3.387], [2.82, 12.023, 11.77], [12.44, 7.465, 12.858], [1.206, 2.56, 14.858], [8.774, 11.37, 8.894], [7.418, 8.406, 3.121], [13.015, 8.7, 8.734], [1.03, 6.005, 6.173], [14.496, 14.234, 6.168], [11.549, 9.628, 11.084], [3.787, 4.434, 10.026], [9.607, 1.743, 6.036], [9.376, 12.041, 1.382], [0.07, 8.359, 12.874], [6.078, 2.79, 10.904], [8.855, 14.731, 0.25]], "Te": [[7.692, 4.106, 8.69], [3.157, 5.635, 13.067], [4.646, 14.873, 5.381], [4.669, 7.632, 3.514], [10.967, 3.161, 3.122], [8.294, 0.26, 8.197], [9.307, 5.964, 12.194], [7.008, 9.598, 5.874], [7.628, 10.07, 12.802], [10.343, 2.032, 11.326], [7.652, 6.551, 0.773], [11.269, 1.152, 0.534], [14.443, 8.197, 5.743], [1.31, 13.421, 8.219], [13.41, 5.839, 9.606], [6.965, 5.376, 4.83], [0.91, 12.957, 4.037], [13.064, 12.356, 0.687], [1.651, 5.514, 3.392], [3.84, 3.804, 7.217], [10.639, 9.529, 3.377], [14.134, 12.296, 11.999], [4.058, 1.592, 12.916], [9.776, 10.328, 6.005], [12.25, 14.364, 3.692], [5.048, 14.976, 9.475], [5.24, 11.998, 2.986], [12.558, 0.342, 8.638], [3.274, 10.107, 6.244], [12.487, 11.421, 7.488], [9.82, 13.733, 12.442], [5.853, 6.913, 10.293], [10.866, 5.269, 5.224], [4.764, 10.913, 10.015], [0.471, 1.784, 5.797], [0.058, 9.197, 2.018], [1.386, 2.862, 10.369], [7.742, 2.799, 14.329], [7.708, 0.534, 2.916], [13.7, 5.402, 0.789], [11.29, 8.585, 0.1], [3.55, 9.15, 0.022]]}}, "run_times": ["melt and quench on a learned NEP in LAMMPS, and an anneal on PET-MAD-S 1.6, 6 runs (100 atoms): 1,549 to 1,706 s each on 4 vCPUs (AMD EPYC).", "r²SCAN+rVV10 relaxation in VASP, 6 runs (100 atoms): 761 to 1,752 s each on 16 vCPUs (AMD EPYC).", "r²SCAN response to a field in VASP (100 atoms): 15,317 s on 16 vCPUs (AMD EPYC).", "r²SCAN+rVV10 force constants in VASP (100 atoms): 723 s on 16 vCPUs (AMD EPYC).", "r²SCAN+rVV10 elastic constants in VASP, 6 runs (100 atoms): 1,258 to 2,145 s each on 16 vCPUs (AMD EPYC).", "HSE06 levels in VASP, 4 runs (100 atoms): 147 to 256 s each on 16 vCPUs (AMD EPYC).", "r²SCAN optical spectrum in VASP, 4 runs (100 atoms): 473 to 1,103 s each on 16 vCPUs (AMD EPYC).", "r²SCAN response to a field in VASP, with no result, 3 runs: 87 to 118 s each on 16 vCPUs (AMD EPYC)."]}